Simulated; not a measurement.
{"material": "amorphous SiO₂/largely crystalline HfO₂ with an oxide layer of 75% Th and 25% Sr", "family": "dipole layers between amorphous silica and largely crystalline hafnia", "design": {"dopant": "Sr", "codopant": "Th", "share": 75}, "added_cations_1e14_per_cm2": {"Sr": 1.81, "Th": 5.44}, "method": "Learned potentials made this structure. NEP89 quenched the two films, and PET-MAD relaxed them, and then, with every mass set to 25 u, melted the middle of the stack at 5000 K, held it at 3200 K for 4.5 ps, cooled it to 1400 K in 9 ps and then to 100 K, and relaxed it. r²SCAN at 500 eV (PAW, Γ point, dipole correction) then relaxed it for up to 12 steps, towards 0.12 eV/Å. Atoms tagged 0 stayed where the potentials put them, and those tagged 2 moved as one body. The undoped stacks' and crystalline oxides' values were calculated beforehand in the DFT code, with the same PAW files. A threshold shift is the vacuum step of a blank, which is the same stack with a layer of HfO₂, less this stack's.", "check_against_measurements": "This method missed its check: for six elements, differences between mean shifts were 0.32 V off, where 0.25 was allowed and predicting no change gives 0.44. That supports a large change's direction, and not its size. The other quantities are unchecked. Measured with Sr alone, in other stacks: the most negative of five caps of unknown dose (Kirsch et al., Applied Physics Letters, 2008), whose shifts were 0.25 to 0.6 V in size (Sivasubramani et al., VLSI Symposium 2007). No measured shift was compared for Th.", "limits": "There is no silicon channel, gate metal or fixed charge, and the layer was put at the interface by hand. The potentials have no explicit long-range electrostatics. PET-MAD's energies favour large dipoles more than r²SCAN's do, so it probably exaggerates differences between layers. The slab's free faces can set its gap. The melt's height is fixed by an assumed volume for each oxide, which the added thickness mostly repeats.", "note": "This is one small glass. Its step scatters from glass to glass by 0.6 to 1.2 V, depending on the layer, so only the mean of many is a prediction. A state's shares are as the DFT code divides it among the atoms, and another division would give other shares.", "zero_of_the_shifts": "The blank only adds HfO₂ to HfO₂, which should shift nothing, yet its vacuum step lies 0.26 ± 0.05 V from that of the stack with no layer, for an unknown cause. So the zero of these shifts is unsure by about that much, and those from the blank were mostly more negative than the measured ones.", "threshold_shift_of_all_cells_V": {"mean": -0.555, "standard_error": 0.072, "cells": 128, "mean_from_the_stack_with_no_layer": -0.291}, "r2SCAN": {"vacuum_step_hafnia_less_silica_eV": -0.644, "slab_gap_eV": 4.451, "highest_filled_state_shares": {"O": 0.9, "Si": 0.01, "Hf": 0.02, "Th": 0.08, "Sr": 0.0}, "lowest_empty_state_shares": {"O": 0.4, "Si": 0.0, "Hf": 0.56, "Th": 0.03, "Sr": 0.0}, "threshold_shift_V": -0.881, "largest_force_left_eV_per_angstrom": 0.771, "dopants": {"Sr": {"effective_coordination_number": 6.2, "oxygen_bond_angstrom": 2.681, "share_of_its_oxygens_on_Si": 0.53, "share_of_its_oxygens_on_Hf": 0.4}, "Th": {"effective_coordination_number": 6.0, "oxygen_bond_angstrom": 2.355, "share_of_its_oxygens_on_Si": 0.33, "share_of_its_oxygens_on_Hf": 0.6}}, "Si_O_Si_bridges": 43, "oxygens_on_one_Si": 10, "O_O_bonds": 0}, "structure_from_the_learned_potentials": {"cell_angstrom": [10.5, 10.5, 30.0], "elements": "O Si Si O O O Si O O O O Si O Si Si O Si Si O O O Si Si O O O O O O O O O Si O O O Si Si O O O Si O O O O Si O Si O Si O O O O Si O O Si Si O O Si Si O O Si O Si O O O Hf O O Hf O O Hf O O O Hf Hf Hf O O Hf O O Hf O O Hf O O O Hf O O O O O O Hf Hf O O O O O O O O O O O Hf Hf O O O O O O Hf Hf O O Hf O O Hf Hf Hf O O O O Hf O Hf Hf Hf Th O O Sr O Sr O O O Th O Th O O Th Th O O O Th O O", "tags": "1101111001111010111110111011011110010100000000110000011001111100100100001221221122211221221112221111111221112112122212211121221222112222211112211111111111111111111111", "positions_angstrom": [[1.281, 2.31, 9.831], [2.26, 8.509, 9.472], [0.545, 3.571, 9.066], [7.498, 9.104, 15.267], [0.2, 4.641, 10.215], [8.688, 3.837, 11.53], [4.908, 1.639, 12.099], [4.433, 6.752, 5.479], [5.133, 9.379, 5.975], [8.22, 9.347, 10.344], [4.848, 5.528, 9.726], [9.434, 5.242, 11.031], [4.698, 0.272, 12.971], [8.955, 9.348, 7.115], [3.96, 9.486, 13.621], [5.259, 4.156, 5.535], [0.25, 6.811, 13.46], [7.017, 8.965, 11.4], [0.641, 8.476, 13.182], [4.588, 1.319, 10.514], [1.541, 5.86, 13.541], [8.358, 6.497, 8.369], [1.617, 9.184, 12.066], [4.044, 6.962, 16.52], [6.831, 1.008, 14.887], [4.256, 7.725, 7.916], [8.741, 6.245, 9.928], [9.803, 6.214, 12.264], [6.817, 6.023, 8.293], [4.096, 2.768, 12.92], [9.991, 6.981, 14.892], [4.968, 8.34, 14.083], [4.803, 10.444, 9.635], [9.848, 2.943, 8.091], [9.446, 10.3, 8.329], [3.133, 8.692, 12.405], [4.066, 5.213, 5.913], [0.856, 1.515, 11.237], [5.896, 3.523, 7.945], [5.955, 1.586, 6.02], [10.474, 4.151, 5.802], [6.244, 3.152, 6.399], [1.408, 8.662, 8.152], [2.59, 8.597, 5.912], [10.284, 9.016, 6.19], [8.441, 7.936, 7.689], [7.512, 2.81, 11.014], [10.1, 0.617, 10.801], [6.064, 0.06, 6.633], [7.864, 3.404, 6.213], [1.165, 8.214, 6.619], [2.559, 4.74, 5.465], [1.379, 4.453, 7.968], [7.926, 1.573, 10.007], [1.714, 0.311, 12.038], [1.242, 4.994, 6.417], [0.971, 6.608, 6.448], [2.746, 6.937, 9.689], [7.707, 10.312, 14.18], [8.89, 0.222, 9.827], [5.712, 9.486, 10.535], [6.659, 3.956, 10.266], [9.262, 3.897, 6.877], [3.867, 6.323, 8.706], [1.164, 8.634, 10.644], [5.434, 0.229, 8.133], [4.122, 8.143, 6.318], [3.344, 9.704, 9.535], [6.134, 4.733, 9.006], [9.126, 5.378, 7.519], [7.634, 10.082, 6.476], [3.843, 5.244, 7.512], [4.255, 2.375, 18.205], [5.764, 7.825, 22.718], [5.763, 0.048, 22.525], [3.152, 5.27, 16.96], [9.264, 7.824, 22.717], [7.516, 5.338, 24.479], [2.152, 5.296, 20.221], [7.857, 9.745, 19.296], [9.266, 0.048, 22.525], [0.513, 2.898, 24.529], [9.264, 4.045, 24.106], [9.323, 5.488, 20.34], [9.653, 5.319, 16.062], [4.013, 5.339, 24.48], [9.262, 2.574, 22.717], [7.15, 4.219, 17.933], [4.013, 8.147, 24.532], [7.514, 2.897, 24.535], [9.277, 0.444, 20.247], [0.524, 1.439, 20.807], [5.615, 8.678, 20.172], [9.265, 9.294, 24.108], [0.514, 8.147, 24.531], [0.515, 0.089, 24.482], [6.499, 2.193, 12.146], [2.14, 0.182, 20.343], [2.881, 9.85, 14.791], [5.413, 0.603, 18.486], [7.839, 4.238, 19.895], [2.018, 6.42, 18.567], [0.774, 8.946, 17.196], [0.513, 5.339, 24.48], [2.265, 4.044, 24.106], [7.097, 7.828, 19.179], [4.021, 5.924, 20.773], [4.174, 1.781, 16.337], [7.514, 0.087, 24.482], [4.017, 0.97, 20.854], [9.282, 0.2, 14.426], [9.266, 5.298, 22.522], [5.492, 3.402, 19.515], [2.265, 0.047, 22.525], [5.765, 5.299, 22.523], [5.765, 2.574, 22.719], [6.852, 2.48, 17.057], [5.765, 4.045, 24.106], [7.514, 6.71, 23.006], [4.957, 4.227, 17.12], [9.768, 4.114, 14.63], [2.455, 1.258, 18.64], [2.265, 2.573, 22.717], [9.384, 1.175, 18.359], [4.014, 2.898, 24.532], [4.014, 1.458, 23.008], [5.85, 5.088, 20.461], [7.515, 8.146, 24.534], [2.263, 5.298, 22.523], [2.264, 9.294, 24.107], [0.383, 4.203, 19.967], [0.154, 9.487, 20.188], [0.513, 6.709, 23.005], [5.765, 9.295, 24.108], [0.513, 1.459, 23.006], [2.264, 7.825, 22.715], [4.014, 0.088, 24.483], [6.212, 6.02, 18.704], [0.64, 6.629, 20.837], [0.739, 8.01, 18.972], [2.796, 3.924, 18.667], [7.513, 1.459, 23.008], [4.013, 6.71, 23.005], [5.84, 0.091, 20.41], [5.346, 3.139, 14.976], [9.222, 4.038, 17.665], [0.728, 2.6, 12.384], [4.701, 6.397, 12.277], [7.477, 6.575, 20.922], [3.766, 9.261, 17.413], [7.482, 1.217, 20.919], [5.732, 5.292, 14.249], [7.364, 9.96, 12.657], [6.153, 7.104, 15.536], [1.098, 4.703, 16.568], [0.68, 10.128, 15.325], [9.255, 7.0, 18.934], [3.289, 4.286, 15.2], [1.404, 3.589, 14.225], [7.329, 0.307, 17.131], [2.526, 8.976, 19.459], [7.629, 5.554, 16.418], [6.734, 7.483, 11.845], [0.595, 2.77, 18.057], [0.943, 1.768, 15.942], [6.318, 8.576, 17.46]]}, "structure_after_r2SCAN": {"cell_angstrom": [10.5, 10.5, 30.0], "elements": "O Si Si O O O Si O O O O Si O Si Si O Si Si O O O Si Si O O O O O O O O O Si O O O Si Si O O O Si O O O O Si O Si O Si O O O O Si O O Si Si O O Si Si O O Si O Si O O O Hf O O Hf O O Hf O O O Hf Hf Hf O O Hf O O Hf O O Hf O O O Hf O O O O O O Hf Hf O O O O O O O O O O O Hf Hf O O O O O O Hf Hf O O Hf O O Hf Hf Hf O O O O Hf O Hf Hf Hf Th O O Sr O Sr O O O Th O Th O O Th Th O O O Th O O", "tags": "1101111001111010111110111011011110010100000000110000011001111100100100001221221122211221221112221111111221112112122212211121221222112222211112211111111111111111111111", "positions_angstrom": [[1.351, 2.337, 9.742], [2.336, 8.548, 9.44], [0.545, 3.571, 9.066], [8.629, 9.848, 15.186], [0.208, 4.682, 10.177], [8.764, 3.972, 11.61], [4.937, 1.983, 11.923], [4.433, 6.752, 5.479], [5.133, 9.379, 5.975], [8.242, 9.397, 10.451], [4.845, 5.505, 9.73], [9.503, 5.345, 11.027], [4.661, 0.784, 12.987], [8.955, 9.348, 7.115], [4.11, 9.948, 13.728], [5.259, 4.156, 5.535], [0.441, 7.025, 13.308], [7.029, 9.152, 11.554], [0.848, 8.68, 13.128], [4.656, 1.456, 10.397], [1.742, 6.076, 13.271], [8.358, 6.497, 8.369], [1.926, 9.347, 12.079], [4.42, 7.146, 16.013], [7.252, 1.458, 14.666], [4.256, 7.725, 7.916], [8.749, 6.311, 9.932], [9.914, 6.388, 12.186], [6.817, 6.023, 8.293], [4.226, 3.303, 12.506], [10.218, 7.231, 14.744], [5.312, 9.261, 14.515], [4.856, 10.51, 9.65], [9.848, 2.943, 8.091], [9.446, 10.3, 8.329], [3.44, 8.921, 12.553], [4.066, 5.213, 5.913], [0.978, 1.575, 11.176], [5.896, 3.523, 7.945], [5.955, 1.586, 6.02], [10.474, 4.151, 5.802], [6.244, 3.152, 6.399], [1.408, 8.662, 8.152], [2.59, 8.597, 5.912], [10.284, 9.016, 6.19], [8.441, 7.936, 7.689], [7.667, 2.907, 11.016], [10.295, 0.572, 10.719], [6.064, 0.06, 6.633], [7.864, 3.404, 6.213], [1.165, 8.214, 6.619], [2.559, 4.74, 5.465], [1.379, 4.453, 7.968], [8.107, 1.624, 10.093], [1.973, 0.458, 11.898], [1.242, 4.994, 6.417], [0.971, 6.608, 6.448], [2.764, 6.954, 9.68], [8.251, 10.905, 13.92], [8.992, 0.219, 9.87], [5.748, 9.609, 10.631], [6.861, 4.009, 10.173], [9.262, 3.897, 6.877], [3.867, 6.323, 8.706], [1.404, 8.678, 10.728], [5.434, 0.229, 8.133], [4.122, 8.143, 6.318], [3.414, 9.753, 9.5], [6.134, 4.733, 9.006], [9.126, 5.378, 7.519], [7.634, 10.082, 6.476], [3.843, 5.244, 7.512], [4.519, 2.681, 17.933], [6.045, 8.162, 22.377], [6.044, 0.385, 22.184], [3.429, 5.572, 16.613], [9.545, 8.161, 22.376], [7.797, 5.675, 24.138], [2.453, 5.66, 19.887], [8.137, 10.028, 19.038], [9.547, 0.385, 22.184], [0.794, 3.235, 24.188], [9.545, 4.382, 23.765], [9.585, 5.738, 19.901], [9.868, 5.67, 15.972], [4.294, 5.676, 24.139], [9.543, 2.911, 22.376], [7.335, 4.565, 17.696], [4.294, 8.484, 24.191], [7.794, 3.234, 24.194], [9.552, 0.714, 19.983], [0.796, 1.771, 20.446], [5.87, 8.955, 19.696], [9.546, 9.632, 23.767], [0.795, 8.484, 24.19], [0.796, 0.426, 24.141], [6.569, 2.365, 12.089], [2.422, 0.489, 20.02], [2.861, 10.193, 14.733], [5.698, 0.931, 18.198], [7.986, 4.567, 19.712], [2.351, 6.776, 18.2], [0.762, 9.229, 16.958], [0.794, 5.676, 24.139], [2.545, 4.382, 23.765], [7.423, 8.115, 18.756], [4.274, 6.35, 20.487], [4.466, 2.054, 16.052], [7.795, 0.424, 24.141], [4.307, 1.272, 20.523], [9.744, 0.912, 13.655], [9.546, 5.635, 22.181], [5.696, 3.794, 19.21], [2.546, 0.384, 22.184], [6.045, 5.636, 22.183], [6.045, 2.911, 22.378], [7.108, 2.847, 16.797], [6.045, 4.382, 23.766], [7.794, 7.047, 22.665], [5.18, 4.49, 16.805], [9.896, 4.404, 14.572], [2.712, 1.633, 18.366], [2.545, 2.91, 22.376], [9.618, 1.524, 18.102], [4.295, 3.235, 24.192], [4.294, 1.795, 22.667], [6.088, 5.478, 20.158], [7.795, 8.483, 24.193], [2.544, 5.635, 22.182], [2.545, 9.631, 23.766], [0.725, 4.512, 19.774], [0.473, 9.797, 19.935], [0.794, 7.046, 22.664], [6.046, 9.632, 23.767], [0.793, 1.796, 22.666], [2.544, 8.162, 22.374], [4.295, 0.426, 24.142], [6.404, 6.36, 18.382], [0.902, 6.968, 20.471], [1.032, 8.325, 18.698], [3.059, 4.265, 18.384], [7.794, 1.796, 22.667], [4.294, 7.047, 22.665], [6.122, 0.338, 20.091], [5.599, 3.399, 14.73], [9.479, 4.57, 17.717], [0.891, 2.737, 12.239], [4.265, 6.122, 12.347], [7.78, 6.947, 20.563], [4.211, 9.436, 17.048], [7.751, 1.523, 20.589], [5.908, 5.548, 13.99], [7.482, 10.199, 12.721], [6.537, 7.447, 14.953], [1.326, 4.959, 16.342], [0.612, 10.366, 15.104], [9.527, 7.29, 18.534], [3.466, 4.54, 14.864], [1.46, 3.71, 14.149], [7.67, 0.685, 16.912], [2.806, 9.34, 19.049], [7.83, 5.849, 16.127], [6.65, 7.786, 12.271], [0.862, 3.077, 17.913], [1.056, 2.054, 15.79], [6.806, 8.845, 16.964]]}, "run_times": ["melt and quench of 2 cells with the learned potential PET-MAD, 64 runs (166 atoms): 2,112 to 5,669 s each on 4 vCPUs (AMD EPYC, Intel Xeon).", "r²SCAN relaxation, 128 runs (166 atoms): 172 to 1,540 s each on 16 vCPUs (AMD EPYC, Intel Xeon).", "HSE06 single point, 4 runs (166 atoms): 456 to 964 s each on 16 vCPUs (AMD EPYC, Intel Xeon)."]}